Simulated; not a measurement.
{"formula": "Ca2Au2Hg3", "space_group": "Cmmm", "property": "electric field gradients and quadrupole couplings", "method": {"name": "r²SCAN", "program": "dft", "known_error": "These runs use's own PAW data, which differ from the ground state's."}, "notes": ["The gradients are for atoms at rest. Vzz is the tensor's principal value of largest size. A coupling is the size of eQVzz/h, for the isotope's tabulated quadrupole moment Q (Stone, IAEA, INDC(NDS)-0833, 2021). A site's number counts its element's sites in the structure's order.", "Spin–orbit coupling is left out, which can move the gradients at and beside Au and Hg. In our tests it moved some heavy elements' by next to nothing, and Bi's in Bi₂Se₃ by over half."], "values": {"sites": {"Ca": {"Vzz_1e21_V_per_m2": 0.72, "asymmetry": 0.15, "isotope": "43Ca", "quadrupole_coupling_size_MHz": 0.706, "highest_NQR_line_MHz": 0.151}, "Au": {"Vzz_1e21_V_per_m2": 26.4, "asymmetry": 0.36, "Vzz_axis": "along c", "isotope": "197Au", "quadrupole_coupling_size_MHz": 350, "highest_NQR_line_MHz": 179}, "Hg1": {"Vzz_1e21_V_per_m2": 5.33, "asymmetry": 0.06, "isotope": "201Hg", "quadrupole_coupling_size_MHz": 49.9, "highest_NQR_line_MHz": 24.9}, "Hg2": {"Vzz_1e21_V_per_m2": -26.1, "asymmetry": 0.24, "isotope": "201Hg", "quadrupole_coupling_size_MHz": 244, "highest_NQR_line_MHz": 123}}}, "structure": {"cell": {"a": 4.389, "b": 20.579, "c": 3.768}, "sites": [["Ca", "4i", 0, 0.1622, 0], ["Au", "4j", 0, 0.2909, 0.5], ["Hg", "2a", 0, 0, 0], ["Hg", "4j", 0, 0.4287, 0.5]], "relaxed_in": "r²SCAN", "starting_structure": "a calculated one from the Alexandria database"}, "ground_state": {"method": "r²SCAN", "program": "dft", "energy_above_hull_meV_per_atom": 12, "magnetic_order": "none"}, "notes_on_the_results": {"notes": ["By Löwdin's projections in the DFT code, Au's d orbitals hold 9.72 electrons, and dxy + dx²−y² − (dxz + dyz)/2 − dz² is −0.02, with z along the axis of Vzz. These counts move charge from anions to cations, so they compare only between sites with like neighbours, and to about 0.03 electron. A positive imbalance makes Vzz more positive, but uneven p orbitals, which aren't counted, often outweigh it.", "The gradient at Au is less sure than the known error says. Those of linear gold(I) were 11 to 38% too small, and those of square-planar gold(III) up to 1.9 mm/s off, most of all where the measured one is near zero.", "At Ca, Hg1 and Hg2, a coarser mesh of k-points may change the gradient by up to a quarter, or by 0.04 × 10²¹ V/m² where it is small.", "We haven't compared a gradient at Hg1 and Hg2 with measurement, so the known error doesn't cover it."]}, "run_times": {"this_property": ["r²SCAN single point with electric field gradients (7 atoms, 2,304 k-points): 2.5 min on 4 vCPUs (Intel Xeon).", "r²SCAN single point with electric field gradients on a coarser k-mesh as a check (7 atoms, 1,152 k-points): 53 s on 4 vCPUs (Intel Xeon).", "r²SCAN single point (7 atoms, 528 k-points): 34 s on 4 vCPUs (Intel Xeon).", "Together these used 16 vCPU-minutes."]}}